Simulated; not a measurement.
{"formula": "ScMnZn11", "space_group": "C2/m", "property": "orbital make-up of the electronic states", "method": {"name": "r²SCAN, with Löwdin's projections of the states", "program": "our DFT code", "known_error": "In our tests on 61 crystals, our DFT code and VASP agreed within 0.05 eV on a centre and 1 point on a share nine times in ten, but another choice of orbitals often changes a share by 10 to 60% of itself, and typically moves a centre by 0.1 eV, or by 0.3 for an early metal's d and 0.7 for a metal's p."}, "notes": ["Our DFT code projects the states on free atoms' orbitals, made orthogonal by Löwdin's method, and our own script averages over energy, so counts and shares are approximate.", "A shell's centre is the mean energy of the middle 80% of its filled states, over all its element's atoms, and its marks are the means around their 10% and 90% points. Its count includes its share of the bonds, so a formally empty shell has one too.", "In our tests against measurement (in arXiv:1505.05245 and arXiv:2007.11150), r²SCAN put the d states of Zn and Cd 1.6 to 3.2 eV too high.", "Energies are from the Fermi level, and states are counted down to −12 eV, or −17 for Sc 3d and Zn 3d. A shell may have gaps between its marks, so its centre is a mean and needn't be a level. Weight in a distant band can pull a mark far out, and the centre too.", "Densities of states are of both spins, and are converged to about 5%, except beside narrow peaks and in dips. Those at the Fermi level are averaged over about 0.1 eV, so beside a steep edge they take in its tail.", "The d shell of Sc is wide enough to take in part of the neighbours' states, so its weight in the filled states and at the Fermi level can be too high.", "The remaining notes are on the crystal's structure and ground state.", "r²SCAN can give a metal moments that are too large, or that the real one lacks, and can choose the wrong order."], "caution": "Some of these results are doubtful; see the notes after them.", "structure": {"cell": {"a": 5.09, "b": 12.307, "c": 6.63, "beta": 111.85}, "sites": [["Sc", "2a", 0, 0, 0], ["Mn", "2c", 0, 0, 0.5], ["Zn", "2d", 0, 0.5, 0.5], ["Zn", "4e", 0.25, 0.25, 0], ["Zn", "8j", 0.1087, 0.3924, 0.214], ["Zn", "8j", 0.1653, 0.1746, 0.3507]], "relaxed_in": "r²SCAN", "starting_structure": "a calculated one from the Alexandria database"}, "values": {"filled_shells": {"Sc 3d": {"electrons_per_atom": 2.3, "centre_eV": -1.6, "lower_mark_eV": -5.6, "upper_mark_eV": -0.3}, "Mn 3d": {"electrons_per_atom": 5.8, "centre_eV": -3.06, "lower_mark_eV": -4.8, "upper_mark_eV": -1.1}, "Zn 3d": {"electrons_per_atom": 10.0, "centre_eV": -7.8, "lower_mark_eV": -8.5, "upper_mark_eV": -7.2}}, "states_at_the_fermi_level_per_eV_per_atom": 0.23, "mean_states_per_eV_per_atom_in_ranges_from_the_fermi_level": {"−1.5 to 0 eV": 0.35, "−0.3 to 0 eV": 0.26, "0 to 0.3 eV": 0.25, "0 to 1.5 eV": 0.38}, "shares_at_the_fermi_level_percent": {"Sc 3d": 22, "Mn 3d": 17, "Zn 3d": 2, "the rest": 59}, "states_at_the_fermi_level_per_eV_per_atom_of_its_element": {"Sc 3d": 0.66, "Mn 3d": 0.51, "Zn 3d": 0.006}}, "ground_state": {"method": "r²SCAN", "program": "our DFT code", "energy_above_hull_meV_per_atom": 24, "magnetic_order": "antiferromagnetic"}, "notes_on_the_results": {"notes": ["Within 1.5 eV of the Fermi level the density of states, per eV and atom and averaged over about 0.1 eV, is highest (0.47) at +0.85 eV. Within 1.5 eV of the Fermi level it is lowest (0.23) at the Fermi level.", "The rest of the states lies in shells that aren't named, such as most elements' outer s, or in no orbital, as between the atoms. At the Fermi level it is so large that the named shells are a poor description. Most metals' empty p shells aren't projected on, so their neighbours' counts and shares take in part of that weight.", "The remaining notes are on the crystal's structure and ground state.", "A non-collinear magnetic order, of which none was calculated, is likely to be lower."]}, "run_times": {"this_property": ["Our DFT code, r²SCAN single point with density of states (26 atoms, 144 k-points, 968-point k-mesh for the density of states, spin-polarised): 4.6 min on 16 vCPUs (AMD EPYC)."]}}